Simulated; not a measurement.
{"formula": "SrBiO2Br", "space_group": "Cmcm", "property": "Bader charges", "method": {"name": "r²SCAN, with Bader's analysis of the density", "program": "our DFT code", "known_error": "In our tests on over 100 crystals, our DFT code's and VASP's mean charges of an element differed by 0.01 e in the median, and by about 0.3 e at most, in perchlorates, where our DFT code's match a calculation with all the electrons."}, "notes": ["A Bader charge is not an oxidation state: in a salt it's usually smaller, and in an alloy it also counts how the atoms share the space.", "Our own script averages the atoms' charges, and gives any maximum of the density on a bond between two like atoms of a non-metal or metalloid to those atoms.", "The values leave out spin–orbit coupling.", "The remaining notes are on the crystal's structure and ground state.", "With spin–orbit coupling a gap in r²SCAN is usually too narrow, so it needn't be nearer the real one than the gap without."], "structure": {"cell": {"a": 5.8, "b": 12.925, "c": 5.674}, "sites": [["Sr", "4c", 0, 0.1029, 0.25], ["Bi", "4c", 0, 0.4217, 0.25], ["O", "8e", 0.268, 0, 0], ["Br", "4c", 0, 0.7555, 0.25]], "relaxed_in": "r²SCAN", "starting_structure": "a measured one from the Crystallography Open Database"}, "values": {"mean_charges_e": {"Sr": 1.63, "Bi": 1.8, "O": -1.31, "Br": -0.81}, "mean_basin_volumes_Å3": {"Sr": 18.3, "Bi": 21.5, "O": 14.7, "Br": 37.2}}, "ground_state": {"method": "r²SCAN", "program": "our DFT code", "energy_above_hull_meV_per_atom": 0, "magnetic_order": "none"}, "notes_on_the_results": {"notes": ["The remaining notes are on the crystal's structure and ground state.", "Without spin–orbit coupling, a wide gap in r²SCAN of an oxide of Bi is typically within about 10% of the measured edge of absorption."]}, "run_times": {"this_property": ["Our DFT code, r²SCAN single point with Bader charges (10 atoms, 200 k-points): 14 s on 4 vCPUs (AMD EPYC)."]}}